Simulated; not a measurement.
{"formula": "LaMg2Zn3", "space_group": "P6/mmm", "property": "relaxed structure and formation energy", "method": {"name": "r²SCAN", "program": "dft", "known_error": "On alloys and other crystals with few anions or none in our tests, it missed measured formation enthalpies by 0.05 eV per atom and volumes by 1.5% on average. Its competing phases and elements may have used any of our builds. Put on one zero, their energies agreed within 0.13 meV per atom in nine of ten, but about one magnetic run in fifty ended in another state."}, "notes": ["A learned potential took the relaxation's first steps, and DFT finished it. No distortion of lower symmetry was looked for, except any that an order of spins or orbitals brings, so the crystal may be unstable against one.", "The hull is built from a list of measured and predicted phases of these elements, in the same method. Most of those were relaxed by a learned potential and then loosely by DFT, which in a few left the potential's cell as it was.", "The states at the Fermi level are averaged over about 0.1 eV.", "The formation energy is relative to double hcp La, hcp Mg and hcp Zn.", "Our list of phases has no other structure of this formula, so none was compared."], "structure": {"cell": {"a": 5.651, "c": 4.418}, "sites": [["La", "1a", 0, 0, 0], ["Mg", "2c", "1/3", "2/3", 0], ["Zn", "3g", 0.5, 0, 0.5]], "relaxed_in": "r²SCAN", "before_relaxation": {"source": "a calculated one from the Alexandria database", "space_group": "P6/mmm", "cell": {"a": 5.678, "c": 4.471}, "sites": [["La", "1a", 0, 0, 0], ["Mg", "2c", "1/3", "2/3", 0], ["Zn", "3g", 0.5, 0, 0.5]]}}, "values": {"formation_energy_eV_per_atom": -0.23, "energy_above_hull_meV_per_atom": 54, "cohesive_energy_eV_per_atom": 2.19, "band_gap_eV": 0.0, "states_at_fermi_level_per_eV_per_atom": 0.4, "unenhanced_sommerfeld_coefficient_mJ_per_K2_per_mol_of_atoms": 0.93, "density_g_per_cm3": 5.21, "volume_Å3_per_atom": 20.37, "magnetic_order": "none", "dimensions_of_bonding": 3, "is_polar": false, "nearest_neighbours_Å": {"Mg–Zn": 2.75, "La–Mg": 3.26}, "neighbours": {"La": "6 Mg at 3.26 Å and 12 Zn at 3.59 Å", "Mg": "6 Zn at 2.75 Å, 3 La at 3.26 Å and 3 Mg at 3.26 Å", "Zn": "4 Mg at 2.75 Å, 4 Zn at 2.83 Å and 4 La at 3.59 Å [icosahedron]"}, "lowest_mixture_of_other_formulas": [{"formula": "LaMgZn4", "space_group": "P6/mmm", "share_of_atoms": 0.357, "formation_energy_eV_per_atom": -0.329, "structure_is_by_analogy": true}, {"formula": "LaMgZn2", "space_group": "Fm-3m", "share_of_atoms": 0.333, "formation_energy_eV_per_atom": -0.341, "structure_is_from": "the Materials Project"}, {"formula": "LaMg8Zn4", "space_group": "I4/mmm", "share_of_atoms": 0.309, "formation_energy_eV_per_atom": -0.171, "structure_is_from": "Alexandria"}], "energy_above_that_mixture_meV_per_atom": 54}, "notes_on_the_results": {"notes": ["No lower state came from starting with parallel or opposed spins."]}, "run_times": {"relaxation_and_ground_state": ["The learned potential PET-MAD, first guess at the structure, which DFT may not use (6 atoms): 13 s on 4 vCPUs (AMD EPYC).", "r²SCAN single point, 8 runs: from 6 s (6 atoms, 392 k-points, light settings) to 11 s (12 atoms, 196 k-points, spin-polarised, light settings) on 4 vCPUs, summing to 70 s.", "r²SCAN single point, 2 runs (12 atoms, 192 k-points, spin-polarised, light settings): 7 to 9 s each on 16 vCPUs (AMD EPYC).", "r²SCAN relaxation (6 atoms, 441 k-points, 5 steps): 11 s on 4 vCPUs (AMD EPYC).", "r²SCAN relaxation (6 atoms, 891 k-points, 4 steps): 6 s on 16 vCPUs (AMD EPYC).", "r²SCAN single point with band energies (6 atoms, 441 k-points, bands at 166 k-points): 5 s on 4 vCPUs (AMD EPYC).", "Together these used 12 vCPU-minutes."]}}